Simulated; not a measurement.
{"material": "amorphous Ho₀.₇Tb₀.₃O₁.₅ on GaN", "family": "amorphous insulators on GaN and silicon carbide", "design": {"channel": "GaN", "host": "Ho", "guest": "Tb", "share": 0.3, "nitrogen": 0}, "what": "one periodic stack of amorphous Ho₀.₇Tb₀.₃O₁.₅ and GaN(0001), with two interfaces", "formula": "Ga120Ho28Tb12H18N120O69", "method": "Quenched from the melt with the learned potential PET-MAD, and partly relaxed in r²SCAN (our DFT code) with the channel's inner planes held. The barriers use this stack's line-up, HSE06 edges for the channel, and dielectric-dependent PBE0 edges for the vibrating glass. The channel is two mirrored halves, whose backs are capped with hydrogen and face each other across a gap.", "check_against_measurements": {"summary": "Barriers for holes were compared with 18 photoemission values from three groups, mostly of simple oxides on GaN. A change of insulator within one group's values was 0.63 eV off, against 1.03 eV for predicting no change, but among the metal oxides alone it was hardly better than predicting no change. Barriers for electrons failed the same check (1.6 eV off, no better than no change), and oxynitrides, the interface's own dipole and the other properties are unchecked.", "properties": {"barrier for holes": {"bar": "missed, with an error in a change of 0.63 eV, where 0.5 was allowed and predicting no change gives 1.03", "least_change_taken_as_resolved": "0.65 eV"}}, "failed": {"barrier for electrons": "an error in a change of 1.63 eV, against a bar of 0.50 and 1.60 for predicting no change"}}, "known_limit": "Against 12 measured cases on GaN and SiC, ten of this method's conduction edges were within about 0.8 eV, as often high as low. MgO's was about 3 eV too low, and that of an oxide of Al and Ti 1.5 eV too high. So a change in the barrier for electrons between insulators was no better than predicting none. Where our DFT code holds a lanthanide's 4f shell in the core, it uses pslibrary's PAW files with an added f projector. That projector was set by agreement with VASP, so a repeat in VASP isn't wholly independent.", "caveats": ["The learned potential treated Ho as Y. DFT has Ho with its 4f shell in the core, so the edges leave out any 4f levels.", "The learned potential treated Tb as Y. DFT has Tb with its 4f shell in the core, so the edges leave out any 4f levels.", "By our own rule, a cell is partly crystallised if its cations' strongest Bragg peak is over half a perfect crystal's. Glassy ones have 0.15 to 0.4 of it, and some lie between.", "The hybrid's gaps of these glasses can miss those of real films by about 2 eV either way. Silica's is 9.9 eV against a measured 8.9 (Afanas'ev and Stesmans, 2000), and MgO's barriers on GaN are 2.3 eV for holes and 0.1 for electrons, against a measured 1.2 and 2.8 (Supardan and colleagues, 2019)."], "quench_ps": 13.8, "partly_crystallised": false, "strongest_bragg_peak_of_the_cations": 0.499, "barriers_ev": {"electrons": 1.368, "holes": 1.11}, "r2scan_gap_at_one_k_point_ev": 2.256, "largest_force_left_ev_angstrom": 0.096, "structure_from_learned_potential": {"lattice_angstrom": [[9.567, 5.524, 0.0], [-9.567, 5.524, 0.0], [0.0, 0.0, 45.741]], "sites_fractional": [["Ga", 0.9982, 0.5076, 0.614], ["Ga", 0.1648, 0.834, 0.6101], ["Ga", 0.0016, 0.9999, 0.6144], ["Ga", 0.157, 0.3348, 0.6145], ["Ga", 0.3424, 0.6774, 0.6162], ["Ga", 0.3306, 0.1686, 0.6159], ["Ga", 0.4852, 0.4903, 0.6132], ["Ga", 0.6655, 0.8379, 0.6039], ["Ga", 0.5011, 0.0173, 0.6139], ["Ga", 0.669, 0.3447, 0.6137], ["Ga", 0.8257, 0.6739, 0.6132], ["Ga", 0.8287, 0.1658, 0.6162], ["N", 0.1716, 0.667, 0.5996], ["N", 0.3321, 0.0059, 0.5989], ["N", 0.1652, 0.1702, 0.6003], ["N", 0.326, 0.504, 0.6001], ["N", 0.5011, 0.846, 0.5995], ["N", 0.4957, 0.3319, 0.5994], ["N", 0.6533, 0.6634, 0.5985], ["N", 0.8355, 0.0036, 0.5994], ["N", 0.671, 0.1769, 0.5996], ["N", 0.8346, 0.5112, 0.5991], ["N", 0.9953, 0.8335, 0.5983], ["N", 0.991, 0.3351, 0.6003], ["Ga", 0.1671, 0.6655, 0.5569], ["Ga", 0.3337, 0.002, 0.5566], ["Ga", 0.1676, 0.1676, 0.5575], ["Ga", 0.3317, 0.5005, 0.5573], ["Ga", 0.4968, 0.8344, 0.5559], ["Ga", 0.4991, 0.3321, 0.5569], ["Ga", 0.6651, 0.6638, 0.5554], ["Ga", 0.8368, 0.0036, 0.5559], ["Ga", 0.6682, 0.1685, 0.5572], ["Ga", 0.8339, 0.5011, 0.5568], ["Ga", 0.9991, 0.8333, 0.5563], ["Ga", 0.9987, 0.3337, 0.5575], ["N", 0.0, 0.5, 0.5426], ["N", 0.1667, 0.8333, 0.5426], ["N", 0.0, 0.0, 0.5426], ["N", 0.1667, 0.3333, 0.5426], ["N", 0.3333, 0.6667, 0.5426], ["N", 0.3333, 0.1667, 0.5426], ["N", 0.5, 0.5, 0.5426], ["N", 0.6667, 0.8333, 0.5426], ["N", 0.5, 0.0, 0.5426], ["N", 0.6667, 0.3333, 0.5426], ["N", 0.8333, 0.6667, 0.5426], ["N", 0.8333, 0.1667, 0.5426], ["Ga", 0.0, 0.5, 0.4998], ["Ga", 0.1667, 0.8333, 0.4998], ["Ga", 0.0, 0.0, 0.4998], ["Ga", 0.1667, 0.3333, 0.4998], ["Ga", 0.3333, 0.6667, 0.4998], ["Ga", 0.3333, 0.1667, 0.4998], ["Ga", 0.5, 0.5, 0.4998], ["Ga", 0.6667, 0.8333, 0.4998], ["Ga", 0.5, 0.0, 0.4998], ["Ga", 0.6667, 0.3333, 0.4998], ["Ga", 0.8333, 0.6667, 0.4998], ["Ga", 0.8333, 0.1667, 0.4998], ["N", 0.1667, 0.6667, 0.4859], ["N", 0.3333, 1.0, 0.4859], ["N", 0.1667, 0.1667, 0.4859], ["N", 0.3333, 0.5, 0.4859], ["N", 0.5, 0.8333, 0.4859], ["N", 0.5, 0.3333, 0.4859], ["N", 0.6667, 0.6667, 0.4859], ["N", 0.8333, 1.0, 0.4859], ["N", 0.6667, 0.1667, 0.4859], ["N", 0.8333, 0.5, 0.4859], ["N", 0.0, 0.8333, 0.4859], ["N", 1.0, 0.3333, 0.4859], ["Ga", 0.1667, 0.6667, 0.4431], ["Ga", 0.3333, 1.0, 0.4431], ["Ga", 0.1667, 0.1667, 0.4431], ["Ga", 0.3333, 0.5, 0.4431], ["Ga", 0.5, 0.8333, 0.4431], ["Ga", 0.5, 0.3333, 0.4431], ["Ga", 0.6667, 0.6667, 0.4431], ["Ga", 0.8333, 1.0, 0.4431], ["Ga", 0.6667, 0.1667, 0.4431], ["Ga", 0.8333, 0.5, 0.4431], ["Ga", 0.0, 0.8333, 0.4431], ["Ga", 1.0, 0.3333, 0.4431], ["N", 0.0, 0.5, 0.4291], ["N", 0.1667, 0.8333, 0.4291], ["N", 0.0, 0.0, 0.4291], ["N", 0.1667, 0.3333, 0.4291], ["N", 0.3333, 0.6667, 0.4291], ["N", 0.3333, 0.1667, 0.4291], ["N", 0.5, 0.5, 0.4291], ["N", 0.6667, 0.8333, 0.4291], ["N", 0.5, 0.0, 0.4291], ["N", 0.6667, 0.3333, 0.4291], ["N", 0.8333, 0.6667, 0.4291], ["N", 0.8333, 0.1667, 0.4291], ["Ga", 0.0, 0.5, 0.3863], ["Ga", 0.1667, 0.8333, 0.3863], ["Ga", 0.0, 0.0, 0.3863], ["Ga", 0.1667, 0.3333, 0.3863], ["Ga", 0.3333, 0.6667, 0.3863], ["Ga", 0.3333, 0.1667, 0.3863], ["Ga", 0.5, 0.5, 0.3863], ["Ga", 0.6667, 0.8333, 0.3863], ["Ga", 0.5, 0.0, 0.3863], ["Ga", 0.6667, 0.3333, 0.3863], ["Ga", 0.8333, 0.6667, 0.3863], ["Ga", 0.8333, 0.1667, 0.3863], ["N", 0.1667, 0.6667, 0.3723], ["N", 0.3333, 1.0, 0.3723], ["N", 0.1667, 0.1667, 0.3723], ["N", 0.3333, 0.5, 0.3723], ["N", 0.5, 0.8333, 0.3723], ["N", 0.5, 0.3333, 0.3723], ["N", 0.6667, 0.6667, 0.3723], ["N", 0.8333, 1.0, 0.3723], ["N", 0.6667, 0.1667, 0.3723], ["N", 0.8333, 0.5, 0.3723], ["N", 0.0, 0.8333, 0.3723], ["N", 1.0, 0.3333, 0.3723], ["H", 0.3333, 1.0, 0.35], ["H", 0.1667, 0.1667, 0.35], ["H", 0.3333, 0.5, 0.35], ["H", 0.5, 0.8333, 0.35], ["H", 0.6667, 0.6667, 0.35], ["H", 0.6667, 0.1667, 0.35], ["H", 0.8333, 0.5, 0.35], ["H", 0.0, 0.8333, 0.35], ["H", 1.0, 0.3333, 0.35], ["Ga", 0.0058, 0.4949, 0.9983], ["Ga", 0.1641, 0.8322, 0.9994], ["Ga", 0.9934, 0.9926, 1.0], ["Ga", 0.1738, 0.3299, 0.9992], ["Ga", 0.3344, 0.6631, 0.9982], ["Ga", 0.3398, 0.1661, 0.9999], ["Ga", 0.5045, 0.4947, 0.9997], ["Ga", 0.6649, 0.8312, 0.0094], ["Ga", 0.4987, 0.9985, 0.998], ["Ga", 0.6776, 0.3349, 0.999], ["Ga", 0.836, 0.6653, 0.0007], ["Ga", 0.8333, 0.1648, 0.9985], ["N", 0.1693, 0.6657, 0.0128], ["N", 0.3337, 0.9966, 0.0138], ["N", 0.1665, 0.1597, 0.0132], ["N", 0.3382, 0.4994, 0.0135], ["N", 0.4974, 0.8313, 0.0141], ["N", 0.5069, 0.3312, 0.0142], ["N", 0.6675, 0.6645, 0.0148], ["N", 0.8322, 0.9994, 0.0149], ["N", 0.6667, 0.1628, 0.0133], ["N", 0.8415, 0.5009, 0.014], ["N", 0.9996, 0.8316, 0.0149], ["N", 0.0035, 0.3282, 0.0133], ["Ga", 0.1665, 0.6663, 0.0558], ["Ga", 0.3333, 0.9996, 0.0563], ["Ga", 0.1671, 0.1661, 0.0562], ["Ga", 0.3339, 0.5001, 0.0562], ["Ga", 0.4968, 0.8333, 0.0574], ["Ga", 0.5011, 0.3326, 0.0565], ["Ga", 0.6667, 0.664, 0.0579], ["Ga", 0.8357, 0.0027, 0.0579], ["Ga", 0.6665, 0.1662, 0.056], ["Ga", 0.8347, 0.4995, 0.0564], ["Ga", 0.0005, 0.8333, 0.0569], ["Ga", 0.0007, 0.3331, 0.056], ["N", 0.0, 0.5, 0.0708], ["N", 0.1667, 0.8333, 0.0708], ["N", 0.0, 0.0, 0.0708], ["N", 0.1667, 0.3333, 0.0708], ["N", 0.3333, 0.6667, 0.0708], ["N", 0.3333, 0.1667, 0.0708], ["N", 0.5, 0.5, 0.0708], ["N", 0.6667, 0.8333, 0.0708], ["N", 0.5, 0.0, 0.0708], ["N", 0.6667, 0.3333, 0.0708], ["N", 0.8333, 0.6667, 0.0708], ["N", 0.8333, 0.1667, 0.0708], ["Ga", 0.0, 0.5, 0.1136], ["Ga", 0.1667, 0.8333, 0.1136], ["Ga", 0.0, 0.0, 0.1136], ["Ga", 0.1667, 0.3333, 0.1136], ["Ga", 0.3333, 0.6667, 0.1136], ["Ga", 0.3333, 0.1667, 0.1136], ["Ga", 0.5, 0.5, 0.1136], ["Ga", 0.6667, 0.8333, 0.1136], ["Ga", 0.5, 0.0, 0.1136], ["Ga", 0.6667, 0.3333, 0.1136], ["Ga", 0.8333, 0.6667, 0.1136], ["Ga", 0.8333, 0.1667, 0.1136], ["N", 0.1667, 0.6667, 0.1276], ["N", 0.3333, 1.0, 0.1276], ["N", 0.1667, 0.1667, 0.1276], ["N", 0.3333, 0.5, 0.1276], ["N", 0.5, 0.8333, 0.1276], ["N", 0.5, 0.3333, 0.1276], ["N", 0.6667, 0.6667, 0.1276], ["N", 0.8333, 1.0, 0.1276], ["N", 0.6667, 0.1667, 0.1276], ["N", 0.8333, 0.5, 0.1276], ["N", 0.0, 0.8333, 0.1276], ["N", 1.0, 0.3333, 0.1276], ["Ga", 0.1667, 0.6667, 0.1703], ["Ga", 0.3333, 1.0, 0.1703], ["Ga", 0.1667, 0.1667, 0.1703], ["Ga", 0.3333, 0.5, 0.1703], ["Ga", 0.5, 0.8333, 0.1703], ["Ga", 0.5, 0.3333, 0.1703], ["Ga", 0.6667, 0.6667, 0.1703], ["Ga", 0.8333, 1.0, 0.1703], ["Ga", 0.6667, 0.1667, 0.1703], ["Ga", 0.8333, 0.5, 0.1703], ["Ga", 0.0, 0.8333, 0.1703], ["Ga", 1.0, 0.3333, 0.1703], ["N", 0.0, 0.5, 0.1843], ["N", 0.1667, 0.8333, 0.1843], ["N", 0.0, 0.0, 0.1843], ["N", 0.1667, 0.3333, 0.1843], ["N", 0.3333, 0.6667, 0.1843], ["N", 0.3333, 0.1667, 0.1843], ["N", 0.5, 0.5, 0.1843], ["N", 0.6667, 0.8333, 0.1843], ["N", 0.5, 0.0, 0.1843], ["N", 0.6667, 0.3333, 0.1843], ["N", 0.8333, 0.6667, 0.1843], ["N", 0.8333, 0.1667, 0.1843], ["Ga", 0.0, 0.5, 0.2271], ["Ga", 0.1667, 0.8333, 0.2271], ["Ga", 0.0, 0.0, 0.2271], ["Ga", 0.1667, 0.3333, 0.2271], ["Ga", 0.3333, 0.6667, 0.2271], ["Ga", 0.3333, 0.1667, 0.2271], ["Ga", 0.5, 0.5, 0.2271], ["Ga", 0.6667, 0.8333, 0.2271], ["Ga", 0.5, 0.0, 0.2271], ["Ga", 0.6667, 0.3333, 0.2271], ["Ga", 0.8333, 0.6667, 0.2271], ["Ga", 0.8333, 0.1667, 0.2271], ["N", 0.1667, 0.6667, 0.2411], ["N", 0.3333, 1.0, 0.2411], ["N", 0.1667, 0.1667, 0.2411], ["N", 0.3333, 0.5, 0.2411], ["N", 0.5, 0.8333, 0.2411], ["N", 0.5, 0.3333, 0.2411], ["N", 0.6667, 0.6667, 0.2411], ["N", 0.8333, 1.0, 0.2411], ["N", 0.6667, 0.1667, 0.2411], ["N", 0.8333, 0.5, 0.2411], ["N", 0.0, 0.8333, 0.2411], ["N", 1.0, 0.3333, 0.2411], ["H", 0.3333, 1.0, 0.2634], ["H", 0.1667, 0.1667, 0.2634], ["H", 0.3333, 0.5, 0.2634], ["H", 0.5, 0.8333, 0.2634], ["H", 0.6667, 0.6667, 0.2634], ["H", 0.6667, 0.1667, 0.2634], ["H", 0.8333, 0.5, 0.2634], ["H", 0.0, 0.8333, 0.2634], ["H", 1.0, 0.3333, 0.2634], ["O", 0.4491, 0.604, 0.7521], ["O", 0.7409, 0.4558, 0.9025], ["Ho", 0.1485, 0.0034, 0.8135], ["Ho", 0.5512, 0.2448, 0.6842], ["O", 0.4319, 0.3037, 0.7144], ["Ho", 0.0422, 0.3046, 0.8023], ["O", 0.8253, 0.6699, 0.9611], ["Tb", 0.0534, 0.8012, 0.8744], ["O", 0.0921, 0.2993, 0.8488], ["O", 0.6305, 0.6824, 0.8403], ["O", 0.2338, 0.7651, 0.7617], ["Ho", 0.8377, 0.5723, 0.6819], ["O", 0.7921, 0.3775, 0.7032], ["O", 0.9947, 0.5245, 0.655], ["O", 0.6688, 0.5991, 0.711], ["O", 0.525, 0.4899, 0.9601], ["O", 0.3281, 0.1696, 0.6571], ["O", 0.6344, 0.8499, 0.7867], ["O", 0.6827, 0.4369, 0.8394], ["Ho", 0.1547, 0.5327, 0.8668], ["O", 0.3202, 0.1666, 0.8429], ["O", 0.1521, 0.8418, 0.9591], ["O", 0.5731, 0.6738, 0.9066], ["O", 0.2251, 0.8739, 0.8406], ["O", 0.0197, 0.4839, 0.9579], ["Ho", 0.5939, 0.661, 0.6736], ["O", 0.0995, 0.6514, 0.9], ["Ho", 0.6413, 0.0413, 0.8066], ["Ho", 0.65, 0.5593, 0.8773], ["Tb", 0.5633, 0.8079, 0.8722], ["O", 1.0, 0.0727, 0.7965], ["O", 0.8727, 0.2486, 0.895], ["O", 0.8222, 0.222, 0.7901], ["Ho", 0.5384, 0.4502, 0.7502], ["O", 0.6791, 0.3932, 0.652], ["O", 0.4639, 0.0632, 0.7896], ["O", 0.7799, 0.6922, 0.6516], ["Ho", 0.8877, 0.0167, 0.6882], ["Ho", 0.1757, 0.7054, 0.8084], ["O", 0.567, 0.181, 0.9013], ["O", 0.3601, 0.6796, 0.8458], ["Tb", 0.8087, 0.8477, 0.8141], ["Ho", 0.4009, 0.0323, 0.8705], ["O", 0.1674, 0.4988, 0.7028], ["Ho", 0.1924, 0.6859, 0.6795], ["Ho", 0.6602, 0.0767, 0.9267], ["O", 0.3978, 0.7266, 0.6565], ["O", 0.0008, 0.771, 0.8013], ["Ho", 0.1565, 0.04, 0.9385], ["Tb", 0.2503, 0.2784, 0.8749], ["Ho", 0.296, 0.8093, 0.9323], ["Tb", 0.0232, 0.3056, 0.9339], ["Tb", 0.8299, 0.5344, 0.8003], ["Tb", 0.9119, 0.0829, 0.8729], ["Ho", 0.0042, 0.7631, 0.7507], ["Ho", 0.2792, 0.3185, 0.6828], ["Ho", 0.5095, 0.2671, 0.8127], ["O", 0.66, 0.8566, 0.6982], ["Ho", 0.7453, 0.3151, 0.8703], ["O", 0.1232, 0.3205, 0.6538], ["Ho", 0.4517, 0.6069, 0.8052], ["O", 0.2224, 0.5362, 0.7984], ["O", 0.834, 0.1536, 0.9586], ["O", 0.177, 0.9982, 0.761], ["O", 0.4467, 0.472, 0.653], ["O", 0.7465, 0.6642, 0.7752], ["O", 0.5212, 0.0702, 0.6526], ["O", 0.8629, 0.7341, 0.9004], ["O", 0.3502, 0.6715, 0.9578], ["O", 0.2121, 0.4402, 0.9013], ["O", 0.7343, 0.9737, 0.842], ["Ho", 0.2214, 0.5469, 0.7492], ["O", 0.591, 0.1459, 0.8423], ["O", 0.1217, 0.1223, 0.7024], ["O", 0.1717, 0.8267, 0.649], ["O", 0.5752, 0.1078, 0.7211], ["O", 0.9581, 0.9695, 0.9602], ["O", 0.0001, 0.976, 0.6536], ["O", 0.1988, 0.3321, 0.9593], ["O", 0.4551, 0.8949, 0.8967], ["O", 0.8198, 0.1336, 0.6563], ["O", 0.4894, 0.9776, 0.9581], ["Tb", 0.0587, 0.1129, 0.7483], ["O", 0.4483, 0.3901, 0.8977], ["Ho", 0.9603, 0.3351, 0.6819], ["Ho", 0.1642, 0.9657, 0.6801], ["O", 0.3214, 0.8952, 0.7019], ["O", 0.4395, 0.4086, 0.7954], ["O", 0.8983, 0.1802, 0.7186], ["O", 0.3535, 0.1691, 0.9595], ["Ho", 0.5279, 0.9455, 0.6861], ["Ho", 0.5404, 0.3187, 0.9339], ["Ho", 0.3652, 0.9873, 0.7483], ["O", 0.1321, 0.3273, 0.7593], ["O", 0.7135, 0.3495, 0.9595], ["O", 0.7471, 0.955, 0.9048], ["O", 0.9013, 0.8992, 0.7329], ["O", 0.9563, 0.5293, 0.7638], ["Ho", 0.3836, 0.5193, 0.9332], ["O", 0.9967, 0.5371, 0.8355], ["Tb", 0.9051, 0.5678, 0.9343], ["O", 0.6546, 0.3599, 0.7727], ["Tb", 0.6801, 0.7789, 0.7442], ["Tb", 0.7824, 0.2864, 0.746], ["Tb", 0.7769, 0.8042, 0.9333], ["O", 0.0877, 0.1412, 0.9045], ["O", 0.2216, 0.9571, 0.9017], ["O", 0.9835, 0.9362, 0.8491], ["O", 0.0303, 0.7353, 0.7033]]}, "structure_after_r2scan": {"lattice_angstrom": [[9.567, 5.524, 0.0], [-9.567, 5.524, 0.0], [0.0, 0.0, 45.741]], "sites_fractional": [["Ga", 0.9958, 0.5044, 0.615], ["Ga", 0.1631, 0.8326, 0.6107], ["Ga", 0.9995, 0.9984, 0.6148], ["Ga", 0.1574, 0.3355, 0.6162], ["Ga", 0.3376, 0.6741, 0.6163], ["Ga", 0.3297, 0.1655, 0.6159], ["Ga", 0.4852, 0.49, 0.6133], ["Ga", 0.6652, 0.8369, 0.6043], ["Ga", 0.501, 0.0141, 0.6135], ["Ga", 0.6677, 0.3424, 0.6142], ["Ga", 0.8277, 0.6721, 0.6135], ["Ga", 0.8297, 0.1665, 0.6168], ["N", 0.168, 0.6649, 0.5999], ["N", 0.3312, 0.0034, 0.5991], ["N", 0.1646, 0.17, 0.6012], ["N", 0.3257, 0.5029, 0.6003], ["N", 0.4993, 0.8424, 0.5998], ["N", 0.4949, 0.3305, 0.5996], ["N", 0.6547, 0.6629, 0.599], ["N", 0.8345, 0.0035, 0.5997], ["N", 0.6709, 0.1755, 0.5998], ["N", 0.8335, 0.5086, 0.5995], ["N", 0.9947, 0.8333, 0.5984], ["N", 0.9923, 0.3347, 0.6009], ["Ga", 0.1665, 0.6651, 0.5572], ["Ga", 0.3333, 0.0016, 0.5567], ["Ga", 0.1674, 0.1679, 0.558], ["Ga", 0.3312, 0.5001, 0.5576], ["Ga", 0.4967, 0.8341, 0.5561], ["Ga", 0.499, 0.3319, 0.5571], ["Ga", 0.6652, 0.6637, 0.5557], ["Ga", 0.8368, 0.0038, 0.5562], ["Ga", 0.6685, 0.1687, 0.5574], ["Ga", 0.8339, 0.5009, 0.5571], ["Ga", 0.999, 0.8334, 0.5564], ["Ga", 0.9991, 0.3338, 0.5579], ["N", 0.0, 0.5, 0.5426], ["N", 0.1667, 0.8333, 0.5426], ["N", 0.0, 0.0, 0.5426], ["N", 0.1667, 0.3333, 0.5426], ["N", 0.3333, 0.6667, 0.5426], ["N", 0.3333, 0.1667, 0.5426], ["N", 0.5, 0.5, 0.5426], ["N", 0.6667, 0.8333, 0.5426], ["N", 0.5, 0.0, 0.5426], ["N", 0.6667, 0.3333, 0.5426], ["N", 0.8333, 0.6667, 0.5426], ["N", 0.8333, 0.1667, 0.5426], ["Ga", 0.0, 0.5, 0.4998], ["Ga", 0.1667, 0.8333, 0.4998], ["Ga", 0.0, 0.0, 0.4998], ["Ga", 0.1667, 0.3333, 0.4998], ["Ga", 0.3333, 0.6667, 0.4998], ["Ga", 0.3333, 0.1667, 0.4998], ["Ga", 0.5, 0.5, 0.4998], ["Ga", 0.6667, 0.8333, 0.4998], ["Ga", 0.5, 0.0, 0.4998], ["Ga", 0.6667, 0.3333, 0.4998], ["Ga", 0.8333, 0.6667, 0.4998], ["Ga", 0.8333, 0.1667, 0.4998], ["N", 0.1667, 0.6667, 0.4859], ["N", 0.3333, 1.0, 0.4859], ["N", 0.1667, 0.1667, 0.4859], ["N", 0.3333, 0.5, 0.4859], ["N", 0.5, 0.8333, 0.4859], ["N", 0.5, 0.3333, 0.4859], ["N", 0.6667, 0.6667, 0.4859], ["N", 0.8333, 1.0, 0.4859], ["N", 0.6667, 0.1667, 0.4859], ["N", 0.8333, 0.5, 0.4859], ["N", 0.0, 0.8333, 0.4859], ["N", 1.0, 0.3333, 0.4859], ["Ga", 0.1667, 0.6667, 0.4431], ["Ga", 0.3333, 1.0, 0.4431], ["Ga", 0.1667, 0.1667, 0.4431], ["Ga", 0.3333, 0.5, 0.4431], ["Ga", 0.5, 0.8333, 0.4431], ["Ga", 0.5, 0.3333, 0.4431], ["Ga", 0.6667, 0.6667, 0.4431], ["Ga", 0.8333, 1.0, 0.4431], ["Ga", 0.6667, 0.1667, 0.4431], ["Ga", 0.8333, 0.5, 0.4431], ["Ga", 0.0, 0.8333, 0.4431], ["Ga", 1.0, 0.3333, 0.4431], ["N", 0.0, 0.5, 0.4291], ["N", 0.1667, 0.8333, 0.4291], ["N", 0.0, 0.0, 0.4291], ["N", 0.1667, 0.3333, 0.4291], ["N", 0.3333, 0.6667, 0.4291], ["N", 0.3333, 0.1667, 0.4291], ["N", 0.5, 0.5, 0.4291], ["N", 0.6667, 0.8333, 0.4291], ["N", 0.5, 0.0, 0.4291], ["N", 0.6667, 0.3333, 0.4291], ["N", 0.8333, 0.6667, 0.4291], ["N", 0.8333, 0.1667, 0.4291], ["Ga", 0.0, 0.5, 0.3863], ["Ga", 0.1667, 0.8333, 0.3863], ["Ga", 0.0, 0.0, 0.3863], ["Ga", 0.1667, 0.3333, 0.3863], ["Ga", 0.3333, 0.6667, 0.3863], ["Ga", 0.3333, 0.1667, 0.3863], ["Ga", 0.5, 0.5, 0.3863], ["Ga", 0.6667, 0.8333, 0.3863], ["Ga", 0.5, 0.0, 0.3863], ["Ga", 0.6667, 0.3333, 0.3863], ["Ga", 0.8333, 0.6667, 0.3863], ["Ga", 0.8333, 0.1667, 0.3863], ["N", 0.1667, 0.6667, 0.3723], ["N", 0.3333, 1.0, 0.3723], ["N", 0.1667, 0.1667, 0.3723], ["N", 0.3333, 0.5, 0.3723], ["N", 0.5, 0.8333, 0.3723], ["N", 0.5, 0.3333, 0.3723], ["N", 0.6667, 0.6667, 0.3723], ["N", 0.8333, 1.0, 0.3723], ["N", 0.6667, 0.1667, 0.3723], ["N", 0.8333, 0.5, 0.3723], ["N", 0.0, 0.8333, 0.3723], ["N", 1.0, 0.3333, 0.3723], ["H", 0.3333, 1.0, 0.35], ["H", 0.1667, 0.1667, 0.35], ["H", 0.3333, 0.5, 0.35], ["H", 0.5, 0.8333, 0.35], ["H", 0.6667, 0.6667, 0.35], ["H", 0.6667, 0.1667, 0.35], ["H", 0.8333, 0.5, 0.35], ["H", 0.0, 0.8333, 0.35], ["H", 1.0, 0.3333, 0.35], ["Ga", 0.0059, 0.4945, 0.9984], ["Ga", 0.1659, 0.8316, 0.9989], ["Ga", 0.9962, 0.9931, 0.9994], ["Ga", 0.1752, 0.3313, 0.9993], ["Ga", 0.3353, 0.6628, 0.9977], ["Ga", 0.339, 0.1651, 0.9991], ["Ga", 0.5048, 0.4943, 0.9993], ["Ga", 0.6663, 0.8313, 0.0091], ["Ga", 0.4994, 0.9974, 0.9976], ["Ga", 0.677, 0.3328, 0.9987], ["Ga", 0.8377, 0.6648, 0.0004], ["Ga", 0.8337, 0.164, 0.9985], ["N", 0.1703, 0.6652, 0.0126], ["N", 0.3347, 0.9967, 0.0134], ["N", 0.1679, 0.1605, 0.013], ["N", 0.34, 0.5003, 0.0136], ["N", 0.4983, 0.8307, 0.0139], ["N", 0.5065, 0.33, 0.0137], ["N", 0.6689, 0.6641, 0.0143], ["N", 0.8344, 0.999, 0.0147], ["N", 0.6671, 0.1616, 0.0133], ["N", 0.8409, 0.4994, 0.0138], ["N", 0.0014, 0.8313, 0.0146], ["N", 0.0041, 0.3279, 0.0133], ["Ga", 0.1667, 0.6664, 0.0557], ["Ga", 0.3333, 0.9997, 0.0559], ["Ga", 0.1673, 0.1661, 0.056], ["Ga", 0.3341, 0.5003, 0.0561], ["Ga", 0.4967, 0.8332, 0.0571], ["Ga", 0.5009, 0.3322, 0.0562], ["Ga", 0.6668, 0.6638, 0.0576], ["Ga", 0.8361, 0.0028, 0.0576], ["Ga", 0.6663, 0.166, 0.0558], ["Ga", 0.8346, 0.4993, 0.0562], ["Ga", 0.0008, 0.8333, 0.0566], ["Ga", 0.0008, 0.333, 0.056], ["N", 0.0, 0.5, 0.0708], ["N", 0.1667, 0.8333, 0.0708], ["N", 0.0, 0.0, 0.0708], ["N", 0.1667, 0.3333, 0.0708], ["N", 0.3333, 0.6667, 0.0708], ["N", 0.3333, 0.1667, 0.0708], ["N", 0.5, 0.5, 0.0708], ["N", 0.6667, 0.8333, 0.0708], ["N", 0.5, 0.0, 0.0708], ["N", 0.6667, 0.3333, 0.0708], ["N", 0.8333, 0.6667, 0.0708], ["N", 0.8333, 0.1667, 0.0708], ["Ga", 0.0, 0.5, 0.1136], ["Ga", 0.1667, 0.8333, 0.1136], ["Ga", 0.0, 0.0, 0.1136], ["Ga", 0.1667, 0.3333, 0.1136], ["Ga", 0.3333, 0.6667, 0.1136], ["Ga", 0.3333, 0.1667, 0.1136], ["Ga", 0.5, 0.5, 0.1136], ["Ga", 0.6667, 0.8333, 0.1136], ["Ga", 0.5, 0.0, 0.1136], ["Ga", 0.6667, 0.3333, 0.1136], ["Ga", 0.8333, 0.6667, 0.1136], ["Ga", 0.8333, 0.1667, 0.1136], ["N", 0.1667, 0.6667, 0.1276], ["N", 0.3333, 1.0, 0.1276], ["N", 0.1667, 0.1667, 0.1276], ["N", 0.3333, 0.5, 0.1276], ["N", 0.5, 0.8333, 0.1276], ["N", 0.5, 0.3333, 0.1276], ["N", 0.6667, 0.6667, 0.1276], ["N", 0.8333, 1.0, 0.1276], ["N", 0.6667, 0.1667, 0.1276], ["N", 0.8333, 0.5, 0.1276], ["N", 0.0, 0.8333, 0.1276], ["N", 1.0, 0.3333, 0.1276], ["Ga", 0.1667, 0.6667, 0.1703], ["Ga", 0.3333, 1.0, 0.1703], ["Ga", 0.1667, 0.1667, 0.1703], ["Ga", 0.3333, 0.5, 0.1703], ["Ga", 0.5, 0.8333, 0.1703], ["Ga", 0.5, 0.3333, 0.1703], ["Ga", 0.6667, 0.6667, 0.1703], ["Ga", 0.8333, 1.0, 0.1703], ["Ga", 0.6667, 0.1667, 0.1703], ["Ga", 0.8333, 0.5, 0.1703], ["Ga", 0.0, 0.8333, 0.1703], ["Ga", 1.0, 0.3333, 0.1703], ["N", 0.0, 0.5, 0.1843], ["N", 0.1667, 0.8333, 0.1843], ["N", 0.0, 0.0, 0.1843], ["N", 0.1667, 0.3333, 0.1843], ["N", 0.3333, 0.6667, 0.1843], ["N", 0.3333, 0.1667, 0.1843], ["N", 0.5, 0.5, 0.1843], ["N", 0.6667, 0.8333, 0.1843], ["N", 0.5, 0.0, 0.1843], ["N", 0.6667, 0.3333, 0.1843], ["N", 0.8333, 0.6667, 0.1843], ["N", 0.8333, 0.1667, 0.1843], ["Ga", 0.0, 0.5, 0.2271], ["Ga", 0.1667, 0.8333, 0.2271], ["Ga", 0.0, 0.0, 0.2271], ["Ga", 0.1667, 0.3333, 0.2271], ["Ga", 0.3333, 0.6667, 0.2271], ["Ga", 0.3333, 0.1667, 0.2271], ["Ga", 0.5, 0.5, 0.2271], ["Ga", 0.6667, 0.8333, 0.2271], ["Ga", 0.5, 0.0, 0.2271], ["Ga", 0.6667, 0.3333, 0.2271], ["Ga", 0.8333, 0.6667, 0.2271], ["Ga", 0.8333, 0.1667, 0.2271], ["N", 0.1667, 0.6667, 0.2411], ["N", 0.3333, 1.0, 0.2411], ["N", 0.1667, 0.1667, 0.2411], ["N", 0.3333, 0.5, 0.2411], ["N", 0.5, 0.8333, 0.2411], ["N", 0.5, 0.3333, 0.2411], ["N", 0.6667, 0.6667, 0.2411], ["N", 0.8333, 1.0, 0.2411], ["N", 0.6667, 0.1667, 0.2411], ["N", 0.8333, 0.5, 0.2411], ["N", 0.0, 0.8333, 0.2411], ["N", 1.0, 0.3333, 0.2411], ["H", 0.3333, 1.0, 0.2634], ["H", 0.1667, 0.1667, 0.2634], ["H", 0.3333, 0.5, 0.2634], ["H", 0.5, 0.8333, 0.2634], ["H", 0.6667, 0.6667, 0.2634], ["H", 0.6667, 0.1667, 0.2634], ["H", 0.8333, 0.5, 0.2634], ["H", 0.0, 0.8333, 0.2634], ["H", 1.0, 0.3333, 0.2634], ["O", 0.4541, 0.5988, 0.7519], ["O", 0.7345, 0.4492, 0.9027], ["Ho", 0.1485, 0.0083, 0.8146], ["Ho", 0.5486, 0.2297, 0.684], ["O", 0.4411, 0.3035, 0.7141], ["Ho", 0.0451, 0.3004, 0.8019], ["O", 0.8298, 0.6668, 0.9607], ["Tb", 0.0492, 0.7798, 0.87], ["O", 0.0879, 0.3019, 0.849], ["O", 0.6416, 0.681, 0.8397], ["O", 0.3065, 0.7779, 0.7654], ["Ho", 0.831, 0.5575, 0.6835], ["O", 0.7822, 0.3631, 0.7058], ["O", 0.9869, 0.5157, 0.6562], ["O", 0.6739, 0.5984, 0.7108], ["O", 0.5238, 0.4874, 0.9597], ["O", 0.3263, 0.1599, 0.6574], ["O", 0.6327, 0.8464, 0.7882], ["O", 0.6811, 0.4292, 0.84], ["Ho", 0.1597, 0.5311, 0.8651], ["O", 0.3284, 0.1709, 0.8413], ["O", 0.1562, 0.8389, 0.9585], ["O", 0.5776, 0.6712, 0.9069], ["O", 0.2347, 0.8794, 0.8367], ["O", 0.0173, 0.4803, 0.9583], ["Ho", 0.6046, 0.6568, 0.6736], ["O", 0.1058, 0.648, 0.9001], ["Ho", 0.6469, 0.0417, 0.8071], ["Ho", 0.6491, 0.5553, 0.8775], ["Tb", 0.5693, 0.8076, 0.8728], ["O", 0.0053, 0.079, 0.796], ["O", 0.8645, 0.2464, 0.8958], ["O", 0.8273, 0.2219, 0.7907], ["Ho", 0.5489, 0.4561, 0.7498], ["O", 0.6767, 0.3821, 0.653], ["O", 0.5202, 0.1028, 0.78], ["O", 0.7851, 0.6819, 0.6522], ["Ho", 0.8814, 0.0165, 0.6884], ["Ho", 0.1684, 0.7047, 0.8043], ["O", 0.559, 0.1753, 0.901], ["O", 0.3723, 0.6581, 0.8483], ["Tb", 0.8165, 0.8547, 0.8147], ["Ho", 0.3952, 0.0265, 0.8695], ["O", 0.1495, 0.5067, 0.7071], ["Ho", 0.178, 0.68, 0.6803], ["Ho", 0.6605, 0.0768, 0.9269], ["O", 0.3787, 0.7196, 0.6566], ["O", 0.9831, 0.7869, 0.8045], ["Ho", 0.1577, 0.0295, 0.9366], ["Tb", 0.2517, 0.2785, 0.8742], ["Ho", 0.2951, 0.8042, 0.9307], ["Tb", 0.0254, 0.3057, 0.9339], ["Tb", 0.8326, 0.5491, 0.8025], ["Tb", 0.915, 0.0866, 0.8737], ["Ho", 0.9775, 0.7707, 0.7509], ["Ho", 0.288, 0.3086, 0.6816], ["Ho", 0.5193, 0.2699, 0.8114], ["O", 0.6547, 0.852, 0.6959], ["Ho", 0.7312, 0.3031, 0.8715], ["O", 0.134, 0.3335, 0.656], ["Ho", 0.4567, 0.6103, 0.8064], ["O", 0.2159, 0.5325, 0.801], ["O", 0.8329, 0.1504, 0.9587], ["O", 0.1725, 0.9813, 0.7615], ["O", 0.4515, 0.4719, 0.6531], ["O", 0.7537, 0.6729, 0.7716], ["O", 0.5202, 0.0591, 0.6525], ["O", 0.8648, 0.7287, 0.8988], ["O", 0.3494, 0.6692, 0.9572], ["O", 0.2117, 0.4395, 0.9009], ["O", 0.738, 0.9763, 0.8427], ["Ho", 0.235, 0.5519, 0.7509], ["O", 0.5826, 0.1379, 0.8408], ["O", 0.1204, 0.1223, 0.7015], ["O", 0.1582, 0.8218, 0.6495], ["O", 0.5628, 0.0852, 0.7182], ["O", 0.9656, 0.969, 0.9596], ["O", 0.9918, 0.9726, 0.6541], ["O", 0.2041, 0.3412, 0.9597], ["O", 0.4556, 0.8937, 0.8957], ["O", 0.8303, 0.1424, 0.6569], ["O", 0.4901, 0.9739, 0.9577], ["Tb", 0.062, 0.1181, 0.7476], ["O", 0.448, 0.3903, 0.8978], ["Ho", 0.9625, 0.3345, 0.6854], ["Ho", 0.1481, 0.9529, 0.6814], ["O", 0.3064, 0.8869, 0.702], ["O", 0.456, 0.4185, 0.7956], ["O", 0.8951, 0.1732, 0.7205], ["O", 0.3488, 0.1657, 0.9586], ["Ho", 0.5051, 0.9203, 0.6844], ["Ho", 0.537, 0.3167, 0.9338], ["Ho", 0.3643, 0.9749, 0.7478], ["O", 0.1452, 0.332, 0.76], ["O", 0.7074, 0.3403, 0.9591], ["O", 0.7489, 0.9559, 0.9058], ["O", 0.8944, 0.9054, 0.7318], ["O", 0.0032, 0.5945, 0.7708], ["Ho", 0.383, 0.5179, 0.9326], ["O", 0.0064, 0.5762, 0.8394], ["Tb", 0.908, 0.5647, 0.9329], ["O", 0.6761, 0.3824, 0.7724], ["Tb", 0.6707, 0.7847, 0.7442], ["Tb", 0.7364, 0.2416, 0.747], ["Tb", 0.7815, 0.8015, 0.9325], ["O", 0.0939, 0.1453, 0.9053], ["O", 0.2166, 0.9439, 0.8997], ["O", 0.9966, 0.9525, 0.8505], ["O", 0.0175, 0.7322, 0.7044]]}, "definitions": "The barrier for holes is the channel's valence edge less the insulator's, and that for electrons is the insulator's conduction edge less the channel's. By our own rule, the glass's valence edge passes over one filled level for every 20 anions, which in oxides usually puts it 0.2 to 0.7 eV under the highest, and with nitrogen can put it further. Its conduction edge passes over up to as many empty levels that are spread over fewer than ten atoms.", "run_times": ["r²SCAN and HSE06 on the channel's crystal in our DFT code (4 atoms): 11 s on 16 vCPUs (Intel Xeon).", "melt, quench and vibrations of the glass with PET-MAD, 6 runs (100 atoms): 1,574 to 2,303 s each on 4 vCPUs (AMD EPYC).", "r²SCAN relaxation of the glass in our DFT code, 6 runs (100 atoms): 156 to 821 s each on 16 vCPUs (Intel Xeon).", "levels of the glass in our DFT code, once with HSE06 and twice with dielectric-dependent PBE0, 6 runs (100 atoms): 279 to 412 s each on 16 vCPUs (Intel Xeon).", "melt and quench of the insulator on the channel with PET-MAD, 10 runs (277 atoms): 1,018 to 1,668 s each on 16 vCPUs (AMD EPYC, Intel Xeon).", "r²SCAN relaxation of the stack in our DFT code, 10 runs (367 atoms): 506 to 713 s each on 16 vCPUs (Intel Xeon)."]}